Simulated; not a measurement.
{"formula": "SrGaO(BO3)", "space_group": "Pbam", "property": "effective masses", "method": {"name": "r²SCAN without spin–orbit coupling or phonons, as the bare bands' conductivity masses, averaged over each edge's carriers at 300 K", "program": "The DFT code and BoltzTraP2 26.3.1", "known_error": "We have no test on bands as narrow as its holes', whose masses depend strongly on the functional, and whose real carriers often hop as small polarons, while in our tests the electrons' masses of 12 semiconductors were 8% off HSE06's."}, "notes": ["A carrier's mass is the harmonic mean over directions.", "The distance to the next band is the least at one k-point, among the states within 0.1 eV of the edge.", "The remaining notes are on the crystal's structure and ground state.", "The gap in r²SCAN is typically 20 to 30% too narrow, by our tests."], "caution": "The crystal's structure or ground state is in some doubt; see the notes after the results.", "values": {"electron_mass_mₑ": 0.51, "electron_masses_by_direction_mₑ": {"along c": 0.45, "along a": 0.54, "along b": 0.55}, "electron_density_of_states_mass_mₑ": 0.5, "effective_density_of_conduction_states_at_300_K_per_cm3": 8.9e+18, "conduction_bottom_at": "Γ", "distance_to_the_next_conduction_band_eV": 0.48, "hole_mass_mₑ": 4.9, "hole_masses_by_direction_mₑ": {"along b": 3.3, "along c": 4.5, "along a": 11}, "hole_density_of_states_mass_mₑ": 4.4, "effective_density_of_valence_states_at_300_K_per_cm3": 2.3e+20, "valence_top_at": "Γ", "distance_to_the_next_valence_band_eV": 0.0}, "structure": {"cell": {"a": 9.036, "b": 15.44, "c": 5.912}, "sites": [["Sr", "4g", 0.0726, 0.121, 0], ["Sr", "4h", 0.2138, 0.9796, 0.5], ["Ga", "8i", 0.0379, 0.6536, 0.2493], ["B", "4g", 0.2063, 0.425, 0], ["B", "4h", 0.0178, 0.1873, 0.5], ["O", "4g", 0.1547, 0.6454, 0], ["O", "4g", 0.1614, 0.9674, 0], ["O", "4h", 0.0294, 0.0993, 0.5], ["O", "4h", 0.1229, 0.6078, 0.5], ["O", "8i", 0.0105, 0.2309, 0.2956], ["O", "8i", 0.1406, 0.4034, 0.2037]], "relaxed_in": "r²SCAN", "starting_structure": "a calculated one from the Materials Project"}, "ground_state": {"method": "r²SCAN", "program": "dft", "energy_above_hull_meV_per_atom": 5, "magnetic_order": "none"}, "notes_on_the_results": {"notes": ["The remaining notes are on the crystal's structure and ground state.", "The crystal's relaxation began in space group P2_12_12 with 56 atoms in the primitive cell, and ended within 0.03 Å of the higher symmetry of space group Pbam.", "The crystal lies 5 meV per atom above another structure of this formula, a measured one (COD 1511162) in space group Pccn."]}, "run_times": {"this_property": ["r²SCAN single point with band energies, 6 runs (56 atoms, 12 k-points): from 29 s (bands at 18 k-points) to 5.9 min (bands at 320 k-points) on 16 vCPUs, summing to 18 min.", "BoltzTraP2, band interpolation and Boltzmann transport (56 atoms, 15 bands, 314 irreducible k-points): 10 s on 4 vCPUs (AMD EPYC).", "Together these used 4.9 vCPU-hours."]}}